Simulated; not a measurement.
{"formula": "Co6AgP4", "space_group": "P-6m2", "property": "orbital make-up of the electronic states", "method": {"name": "r²SCAN, with Löwdin's projections of the states", "program": "our DFT code", "known_error": "In our tests on 61 crystals, our DFT code and VASP agreed within 0.05 eV on a centre and 1 point on a share nine times in ten, but another choice of orbitals often changes a share by 10 to 60% of itself, and typically moves a centre by 0.1 eV, or by 0.3 for an early metal's d and 0.7 for a metal's p."}, "notes": ["Our DFT code projects the states on free atoms' orbitals, made orthogonal by Löwdin's method, and our own script averages over energy, so counts and shares are approximate.", "A shell's centre is the mean energy of the middle 80% of its filled states, over all its element's atoms, and its marks are the means around their 10% and 90% points. Its count includes its share of the bonds, so a formally empty shell has one too.", "Energies are from the Fermi level, and states are counted down to −12 eV, or −17 for P 3p. A shell may have gaps between its marks, so its centre is a mean and needn't be a level. Weight in a distant band can pull a mark far out, and the centre too.", "Densities of states are of both spins, and are converged to about 5%, except beside narrow peaks and in dips. Those at the Fermi level are averaged over about 0.1 eV, so beside a steep edge they take in its tail.", "The rest of the states lies in shells that aren't named, such as most elements' outer s, or in no orbital, as between the atoms. Most metals' empty p shells aren't projected on, so their neighbours' counts and shares take in part of that weight.", "The remaining notes are on the crystal's structure and ground state.", "r²SCAN puts the magnetic metals Cr, Fe and Co too low in energy beside many of their compounds, so one that has been made can seem unstable, most of all where that element is among its competing phases.", "r²SCAN can give a metal moments that are too large, or that the real one lacks, and can choose the wrong order."], "structure": {"cell": {"a": 6.553, "c": 3.316}, "sites": [["Co", "3j", 0.5362, 0.4638, 0], ["Co", "3k", 0.1981, 0.8019, 0.5], ["Ag", "1a", 0, 0, 0], ["P", "1c", "1/3", "2/3", 0], ["P", "3k", 0.8131, 0.1869, 0.5]], "relaxed_in": "r²SCAN", "starting_structure": "a calculated one from the Open Quantum Materials Database"}, "values": {"filled_shells": {"Co 3d": {"electrons_per_atom": 8.0, "centre_eV": -2.31, "lower_mark_eV": -5.0, "upper_mark_eV": -0.9}, "Ag 4d": {"electrons_per_atom": 9.7, "centre_eV": -5.49, "lower_mark_eV": -7.0, "upper_mark_eV": -3.4}, "P 3p": {"electrons_per_atom": 3.7, "centre_eV": -5.69, "lower_mark_eV": -8.0, "upper_mark_eV": -2.5}}, "states_at_the_fermi_level_per_eV_per_atom": 0.21, "mean_states_per_eV_per_atom_in_ranges_from_the_fermi_level": {"−1.5 to 0 eV": 1.03, "−0.3 to 0 eV": 0.21, "0 to 0.3 eV": 0.41, "0 to 1.5 eV": 0.52}, "shares_at_the_fermi_level_percent": {"Co 3d": 77, "P 3p": 14, "Ag 4d": 1, "the rest": 8}, "states_at_the_fermi_level_per_eV_per_atom_of_its_element": {"Co 3d": 0.3, "Ag 4d": 0.029, "P 3p": 0.081}}, "ground_state": {"method": "r²SCAN", "program": "our DFT code", "energy_above_hull_meV_per_atom": 56, "magnetic_order": "antiferromagnetic"}, "notes_on_the_results": {"notes": ["Within 1.5 eV of the Fermi level the density of states, per eV and atom and averaged over about 0.1 eV, is highest (2.50) at −1.40 eV. It stays above half of that from −1.88 to −1.02 eV, which reaches beyond those 1.5 eV. Within 1.5 eV of the Fermi level it is lowest (0.19) at −0.05 eV."]}, "run_times": {"this_property": ["Our DFT code, r²SCAN single point with density of states (22 atoms, 6×6×6 k-mesh, 12×12×12 k-mesh for the density of states, spin-polarised): 3.6 min on 16 vCPUs (AMD EPYC)."]}}